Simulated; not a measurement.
{"step": "Si(CH3)3(N(C(CH3)(NCH(CH3)2))(CH(CH3)2))* → iPr-amd* + Si(CH3)3*", "abbreviations": {"iPr-amd": "N,N'-diisopropylacetamidinate, C8H17N2"}, "face": "Cu(111)", "about": "Part of a network of reactions for the thermal atomic layer deposition of Cu on itself. The slab was cut from the crystal at rev-vdW-DF2's lattice (a = 3.608 Å), and is 6.2 Å thick, with its lowest 50% of atoms held. In rev-vdW-DF2's tests of this slab with Cl, CO and an adatom, a finer k-mesh than the energies' moved an energy of adsorption by up to 0.02 eV (1.4%), a wider cell (where the site was the same) by 0.03 eV (2.2%), and more held layers by 0.04 eV (3.0%), where the percentages are of those energies' mean size.", "method": "Plane-wave PAW DFT in our DFT code. rev-vdW-DF2 made the structures and vibrations, from starts that learned potentials proposed, and r²SCAN+rVV10, optB88-vdW and RPBE are single points on those structures. optB88-vdW is close kin to rev-vdW-DF2, so their agreement shows little, and RPBE has no dispersion, so it binds large fragments too weakly. A star marks what is adsorbed. Each fragment is alone in its cell on a clean face, where a film that grows is crowded and rough. Energies are electronic, with no zero-point energy unless they say so. The slab is Cu100, with its lowest 50 atoms held, in a cell of 1.41 nm² by 25 Å, with a dipole correction. Its k-mesh is 2×2 shifted for structures and 3×3 shifted for energies, which are extrapolated from a Gaussian smearing of 0.2 eV. Each energy had a search for lower electronic states. rev-vdW-DF2's also tested for a magnet, and the other methods have spin only where it found one. Wavenumbers are with the slab held still, so by the reduced mass the stretch of a bond to one of its atoms is too low, by up to about half where that atom is much the lighter. Reactants and products are each at their lowest found, and apart, from runs that aren't among those timed here. For a metal complex that any cycle doses, a whole silane, H2, O2, O3 and N2O, that is only among the forms in which it lands from the gas. Free molecules and solids were relaxed in rev-vdW-DF2 too, in cells and meshes of their own, and each method has one cutoff for them and the slab. Atoms count as bonded within 1.22 times the sum of their covalent radii plus 0.1 Å, and hollows of different stacking aren't told apart.", "search": "The learned potential PET-MAD began 18 scans and 40 guesses with the bonds half made, and refined the lowest, which it also tried at 24 other places. Another learned potential climbed from 32 copies of the lowest tops. DFT tried 4 of the lowest paths, and a lower one may exist. Moves between sites and conformers are taken to be faster than the step. One calculator jumped between all these structures, which is the likely cause of any warning on its trajectory's energy.", "known_errors": ["Against 15 barriers of small molecules on Ru, Rh, Ir and NiAl, derived from measurements (three are those of functionals that match molecular beams, one of them RPBE), the mean absolute error was 0.41 eV (46% of the mean size) in rev-vdW-DF2, 0.50 (55%) in r²SCAN+rVV10, 0.35 (39%) in optB88-vdW and 0.16 (18%) in RPBE. On average rev-vdW-DF2 put the 7 from the gas 0.56 eV (77%) too low, the 5 splittings on the surface 0.29 eV (31%) too low and the 3 recombinations 0.28 eV (22%) too high. In rev-vdW-DF2, 29 differences between them of over 0.2 eV (0.87 on average) were 58% off, and 86% had the right sign. So rev-vdW-DF2 missed our pass mark (0.2 eV and 25%, with differences under 50% off and 85% right in sign). RPBE met it. Trends between faces are barely tested. No measured case had a halogen, a precursor or a large ligand, or was on Mo or a silicide.", "A random 162 steps were searched again on PET-MAD alone, about three times as hard and from another seed. In rev-vdW-DF2 its top was over 0.1 eV lower (about 14% of a typical barrier) in 24, and that much higher in 11. Only 10 of the lower ones were converged saddles that lead to the products, and those were at most 0.5 eV lower.", "As a test of the program alone, VASP made r²SCAN+rVV10 single points on the same structures for 1099 steps of smaller fragments without spin. Its barriers differed from our DFT code's by a mean 0.004 eV (0.6% of their mean size), and by at most 0.03."], "outcome": "The top is a saddle that was converged on DFT's forces, with a negative curvature along its mode. DFT relaxations from its two sides gave the structures before and after it. Those could stop at 0.05 eV/Å, so either may be a shelf and no true minimum.", "top_above_the_reactants_eV": {"rev-vdW-DF2": 1.57, "r²SCAN+rVV10": 1.52, "optB88-vdW": 1.59, "RPBE": 2.6, "range": "1.08 eV, 59% of their mean size (0.07 eV without RPBE)"}, "top_above_the_free_molecule_eV": {"rev-vdW-DF2": 0.72, "r²SCAN+rVV10": 0.43, "optB88-vdW": 0.49, "RPBE": 3.19, "range": "2.76 eV, 229% of their mean size (0.29 eV without RPBE)", "signs": "agree"}, "reaction_energy_eV": {"rev-vdW-DF2": -0.21, "r²SCAN+rVV10": -0.55, "optB88-vdW": -0.07, "RPBE": 0.53, "range": "1.08 eV, 318% of their mean size (0.48 eV without RPBE)", "signs": "differ, but only by RPBE's"}, "rates": {"about": "By transition-state theory, at kT/h over the highest in free energy of the top and the two sides, with no tunnelling, diffusion or count of equivalent paths. Where two fragments meet, a constant is per site, and is to be multiplied by both coverages. The adsorbate's atoms vibrate harmonically on a rigid slab, with imaginary modes and those under 50 cm⁻¹ raised to that, which understates the entropy of what is loosely bound.", "°C": [200, 300, 400], "forward": {"rev-vdW-DF2_zero_point_change_to_the_top_eV": -0.01, "rev-vdW-DF2_prefactor_over_the_top_at_300_°C_per_s": "6.0e+10", "log10_rate_constant_per_s": {"rev-vdW-DF2": [-5.7, -2.9, -0.9], "r²SCAN+rVV10": [-5.3, -2.5, -0.5], "optB88-vdW": [-6.0, -3.1, -1.0], "RPBE": [-16.8, -12.0, -8.6], "range": [11.5, 9.5, 8.1], "range_without_RPBE": [0.7, 0.6, 0.5]}}, "backward": {"rev-vdW-DF2_zero_point_change_to_the_top_eV": 0.03, "rev-vdW-DF2_prefactor_over_the_top_at_300_°C_per_s": "8.5e+10", "log10_rate_constant_per_s": {"rev-vdW-DF2": [-8.2, -4.9, -2.6], "r²SCAN+rVV10": [-11.4, -7.5, -4.8], "optB88-vdW": [-7.0, -3.9, -1.7], "RPBE": [-11.4, -7.5, -4.8], "range": [4.4, 3.6, 3.1], "range_without_RPBE": [4.4, 3.6, 3.1]}}, "from_the_gas": {"about": "Of an ideal gas that is trapped at every collision, and then either leaves or takes this step, on 15 sites a nm².", "collisions_per_site_and_s_at_10_Pa": [5500.0, 5000.0, 4600.0], "log10_chance_per_collision": {"rev-vdW-DF2": [-15.0, -13.6, -12.5], "r²SCAN+rVV10": [-11.9, -11.0, -10.4], "optB88-vdW": [-12.4, -11.5, -10.8], "RPBE": [-41.3, -35.3, -31.0], "range": [29.4, 24.3, 20.6], "range_without_RPBE": [3.1, 2.6, 2.1]}}}, "in_rev-vdW-DF2": {"apart": {"Si(CH3)3(N(C(CH3)(NCH(CH3)2))(CH(CH3)2))*": "no bond to the slab", "iPr-amd*": "N to 1 Cu (×2)", "Si(CH3)3*": "Si to 3 Cu"}, "along_the_path": {"before": {"eV_against_the_top_on_the_structures_mesh": -1.38, "parting_N17–Si28_Å": 1.81, "bonded": "N to 1 Cu"}, "top": {"eV_against_the_top_on_the_structures_mesh": 0.0, "parting_N17–Si28_Å": 2.47, "bonded": "N to 1 Cu (×2); Si to 1 Cu"}, "after": {"eV_against_the_top_on_the_structures_mesh": -1.73, "parting_N17–Si28_Å": 6.02, "bonded": "N to 1 Cu (×2); Si to 3 Cu"}}, "at_the_top": {"bonds_to_the_slab_Å": {"N6–Cu(s)": [2.04], "N17–Cu(s)": [2.04], "Si28–Cu(s)": [2.61]}, "own_bonds_Å": {"C1–C5": 1.52, "C5–N6": 1.32, "N6–C7": 1.49, "C7–C9": 1.53, "C7–C13": 1.53, "C5–N17": 1.38, "N17–C18": 1.49, "C18–C20": 1.52, "C18–C24": 1.53, "Si28–C29": 1.88, "Si28–C33": 1.9, "Si28–C37": 1.9}, "bader_charge_e": -0.2, "bader_charges_e": {"C1": 0.01, "C5": 0.97, "N6": -1.09, "C7": 0.32, "C9": 0.02, "C13": 0.01, "N17": -1.08, "C18": 0.33, "C20": 0.01, "C24": 0.01, "Si28": 2.31, "C29": -0.73, "C33": -0.66, "C37": -0.7}, "work_function_eV": {"clean": 5.04, "with_it": 3.65}, "d_band_centre_of_the_bonded_atoms_when_clean_eV": -2.45, "largest_move_of_a_slab_atom_Å": 0.96, "wavenumbers_cm-1": "166i 36 46 52 62 82 103 110 124 130 138 148 151 155 168 178 188 197 204 213 219 225 240 253 265 273 283 302 336 362 374 416 424 471 484 502 583 592 630 674 676 687 727 743 762 791 801 813 835 860 891 897 906 930 934 983 999 1008 1083 1103 1113 1123 1150 1159 1207 1219 1234 1260 1269 1287 1300 1318 1338 1345 1357 1359 1366 1370 1376 1377 1393 1394 1411 1414 1418 1421 1424 1429 1432 1436 1439 1454 1461 1484 2679 2853 2876 2882 2910 2930 2934 2938 2939 2953 2969 2979 2982 2987 2989 3002 3002 3005 3011 3017 3020 3027 3031 3051 3055 3083", "structure_Å": "C1 0.00 0.00 4.51; H2 -0.28 -0.82 5.17; H3 1.10 0.04 4.48; H4 -0.34 0.93 4.97; C5 -0.57 -0.14 3.11; N6 -0.53 0.89 2.28; C7 -0.10 2.24 2.73; H8 -0.06 2.81 1.77; C9 -1.15 3.00 3.53; H10 -1.40 2.53 4.50; H11 -2.08 3.10 2.95; H12 -0.78 4.02 3.73; C13 1.32 2.36 3.30; H14 1.37 2.24 4.39; H15 1.69 3.37 3.06; H16 2.00 1.65 2.82; N17 -1.11 -1.34 2.71; C18 -0.65 -2.55 3.45; H19 -0.82 -2.39 4.53; C20 -1.43 -3.81 3.09; H21 -1.15 -4.62 3.78; H22 -1.18 -4.16 2.07; H23 -2.52 -3.67 3.14; C24 0.85 -2.80 3.25; H25 1.47 -1.94 3.51; H26 1.06 -3.05 2.20; H27 1.17 -3.66 3.87; Si28 -3.53 -1.15 3.14; C29 -3.94 0.68 3.12; H30 -3.17 1.29 2.64; H31 -4.08 1.04 4.15; H32 -4.88 0.84 2.56; C33 -3.13 -1.51 4.96; H34 -2.34 -0.87 5.39; H35 -4.07 -1.25 5.48; H36 -2.91 -2.56 5.20; C37 -5.08 -2.24 2.96; H38 -5.73 -1.90 2.15; H39 -4.84 -3.30 2.78; H40 -5.63 -2.17 3.92; Cu(s) -0.77 0.75 0.26; Cu(s) -2.14 -1.47 0.95"}}, "notes": ["Si(CH3)3(N(C(CH3)(NCH(CH3)2))(CH(CH3)2))* is taken as it lands from the gas, with no full bond from its Si to the slab. A form with one may be much lower, and may be the one in which it lands on another face.", "Whatever has over nine atoms other than H is in a wider cell than the rest. Each energy is taken against its own cell's clean slab.", "In RPBE the reactant lies above the free molecule at this structure, so that method's rates here mean little."], "notes_on_the_results": {"doubts": ["The top moves an atom of the slab by 0.96 Å, so it doesn't simply lie on the face as that was cut."]}, "run_times": ["a search for a fragment's poses with the learned potential PET-MAD (140 atoms): 1,709 s on 16 vCPUs (AMD EPYC).", "a search for a step's saddles with the learned potential PET-MAD (140 atoms): 2,336 s on 16 vCPUs (AMD EPYC).", "rev-vdW-DF2 search for a saddle and its ends in our DFT code, with the learned potential PET-MAD choosing the steps, 2 runs (140 atoms): 2,467 to 5,537 s each on 16 vCPUs (AMD EPYC, Intel Xeon).", "rev-vdW-DF2 relaxation of a slab in our DFT code (100 atoms): 52 s on 16 vCPUs (AMD EPYC).", "rev-vdW-DF2 single point on a slab in our DFT code, with a search for lower electronic states, 3 runs (100 to 140 atoms): 39 to 2,066 s each on 16 vCPUs (AMD EPYC, Intel Xeon).", "r²SCAN+rVV10 single point on a slab in our DFT code, with a search for lower electronic states, 2 runs (100 to 140 atoms): 264 to 412 s each on 16 vCPUs (AMD EPYC, Intel Xeon).", "optB88-vdW single point on a slab in our DFT code, with a search for lower electronic states, 2 runs (100 to 140 atoms): 194 to 274 s each on 16 vCPUs (AMD EPYC, Intel Xeon).", "RPBE single point on a slab in our DFT code, with a search for lower electronic states, 2 runs (100 to 140 atoms): 87 to 118 s each on 16 vCPUs (AMD EPYC, Intel Xeon).", "searches for saddles and their ends with a learned potential, and not DFT (140 atoms): 27 s on one shared H100.", "rev-vdW-DF2 force constants of an adsorbate by finite differences in our DFT code, 7 runs (140 atoms): 1,204 to 4,076 s each on 16 vCPUs (AMD EPYC, Intel Xeon)."]}